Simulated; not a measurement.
{"formula": "Li7TaO6", "space_group": "R3", "property": "Seebeck coefficient against doping and temperature", "of": {"carriers": "electrons"}, "method": {"name": "Boltzmann equation at a constant relaxation time, on r²SCAN's bands with spin–orbit coupling", "program": "The DFT code and BoltzTraP2 26.3.1"}, "notes": ["BoltzTraP2 interpolated the bands from 242 k-points that symmetry leaves distinct, and misses further points near the edges by about 2 meV.", "Each mass is that of one parabolic band with as many electrons and the same conductivity or Seebeck coefficient.", "The values without an axis are for grains of all orientations side by side.", "While one sign of carrier conducts, the coefficient depends on how the relaxation time changes with energy, and not on its length. The second set of values has scattering in proportion to the density of states, which in doped crystals missed measurements by more, nearly always falling short, and sometimes had the wrong sign.", "Doping only moves the Fermi level in the static crystal's bands, which is crude at 10²¹ per cm³. Phonon drag and polarons are left out, and whether the crystal can be so doped or so heated isn't calculated.", "The remaining notes are on the crystal's structure and ground state.", "In a wide-gap oxide of Ti, V, Nb, Ta, Mo or W, the gap in r²SCAN is typically 0 to 15% below the measured edge of absorption, by our tests."], "caution": "Some of these results are doubtful; see the notes after them.", "structure": {"cell": {"a": 5.516, "c": 14.574}, "sites": [["Li", "3a", 0, 0, 0], ["Li", "9b", 0.0059, 0.3893, 0.4619], ["Li", "9b", 0.0163, 0.7291, 0.564], ["Ta", "3a", 0, 0, 0.3475], ["O", "9b", 0.0487, 0.6766, 0.0949], ["O", "9b", 0.0555, 0.3539, 0.932]], "relaxed_in": "r²SCAN", "starting_structure": "a calculated one from the Materials Project"}, "values": {"net_doping_per_cm3": [1e+18, 1e+19, 1e+20, 1e+21], "seebeck_coefficient_microvolt_per_K": {"300 K": [-807, -608, -410, -210], "600 K": [-839, -641, -442, -241], "900 K": [-855, -656, -458, -257]}, "seebeck_coefficient_with_scattering_by_density_of_states_microvolt_per_K": {"300 K": [-816, -618, -420, -230], "600 K": [-865, -666, -468, -268], "900 K": [-872, -673, -474, -273]}, "seebeck_coefficient_by_axis_microvolt_per_K": {"a": {"300 K": [-810, -612, -413, -213], "600 K": [-841, -643, -444, -243], "900 K": [-855, -656, -458, -256]}, "c": {"300 K": [-768, -569, -371, -169], "600 K": [-811, -612, -414, -214], "900 K": [-855, -657, -458, -262]}}, "conductivity_over_relaxation_time_1e18_per_ohm_m_s": {"300 K": [0.0052, 0.052, 0.52, 5.0], "600 K": [0.0041, 0.041, 0.41, 4.0], "900 K": [0.0034, 0.034, 0.34, 3.3]}, "conductivity_over_relaxation_time_by_axis_1e18_per_ohm_m_s": {"a": {"300 K": [0.0072, 0.072, 0.71, 6.9], "600 K": [0.0059, 0.058, 0.58, 5.7], "900 K": [0.0049, 0.049, 0.49, 4.7]}, "c": {"300 K": [0.0012, 0.012, 0.12, 1.1], "600 K": [0.00072, 0.0072, 0.071, 0.65], "900 K": [0.00056, 0.0056, 0.055, 0.52]}}, "fermi_level_above_the_conduction_band_bottom_eV": {"300 K": [-0.19, -0.13, -0.07, -0.01], "600 K": [-0.42, -0.3, -0.18, -0.06], "900 K": [-0.66, -0.48, -0.3, -0.12]}, "conductivity_mass_in_electron_masses": {"300 K": [5.4, 5.4, 5.5, 5.7], "600 K": [6.8, 6.8, 6.8, 7.0], "900 K": [8.2, 8.2, 8.2, 8.5]}, "seebeck_mass_in_electron_masses": {"300 K": [11, 11, 11, 10], "600 K": [7.3, 7.3, 7.2, 6.8], "900 K": [5.5, 5.5, 5.4, 5.2]}, "highest_power_factor_over_relaxation_time_1e10_W_per_m_K2_s": {"300 K": 22, "600 K": 23, "900 K": 22}, "doping_at_that_power_factor_per_cm3": {"300 K": 1e+21, "600 K": 1e+21, "900 K": 1e+21}, "seebeck_coefficient_at_that_power_factor_microvolt_per_K": {"300 K": -210, "600 K": -241, "900 K": -257}, "gap_of_these_bands_eV": 4.96}, "ground_state": {"method": "r²SCAN", "program": "dft", "energy_above_hull_meV_per_atom": 35, "magnetic_order": "none"}, "notes_on_the_results": {"notes": ["The electrons are so heavy that they may hop rather than move in bands, which the calculation assumes.", "The bands have a gap of 4.96 eV, against a gap of 5.01 eV without spin–orbit coupling.", "Within 0.3 eV of their bottom, the conduction bands have minima at the zone-boundary point k = (0.5, 0, 0.5) (one valley, with one spin), at the zone-boundary point k = (0.5, 0, 0.5) (3 valleys, with one spin), at the zone-boundary point k = (0, 0.5, 1) (3 valleys, with one spin, 0.01 eV higher), at a point near k = (0.64, −0.35, 0.2) (2 valleys, with one spin, 0.22 eV higher) and further off at other points. Here k is in the reciprocal axes of the conventional cell. Valleys with a barrier of under 15 meV between them count as one. Where the coupling parts the spins, a valley that is named for a point may lie beside it.", "The highest power factor is sought among the dopings of 10¹⁷ to 10²¹ per cm³ that give the coefficient the carriers' own sign, and leave the Fermi level within 0.5 eV of the gap. At 300, 600 and 900 K it is still rising at one of those limits."], "on_the_method": {"known_error": "In our only tests with gaps over 1 eV in r²SCAN, on three oxides and TiCoSb, whose gaps reach 2.2 eV, it fell short of all 14 measured coefficients, typically by a third."}}, "run_times": {"this_property": ["r²SCAN+SOC single point with band energies, 3 runs (14 atoms, 4×4×4 k-mesh): from 6 s (bands at 15 k-points) to 28 s (bands at 207 k-points) on 16 vCPUs (AMD EPYC), summing to 49 s.", "BoltzTraP2, band interpolation and Boltzmann transport (14 atoms, 22 bands, 242 irreducible k-points): 20 s on 4 vCPUs (AMD EPYC).", "BoltzTraP2, band interpolation and search for valleys (14 atoms, 22 bands, 242 irreducible k-points): 7 s on 4 vCPUs (AMD EPYC).", "Together these used 15 vCPU-minutes."]}}